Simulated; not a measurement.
{"formula": "Na2InPuBr8", "space_group": "P2/m", "property": "band gap", "method": {"name": "HSE06, without phonons or spin–orbit coupling", "program": "dft", "known_error": "We have no test on such magnets, and in our tests on four magnetic dioxides of actinides HSE06 missed the measured gap by 0.3 eV on average."}, "notes": ["Whether the gap is direct is judged in the zone of the magnetic cell, which is twice as large as the crystal's primitive cell and folds its bands.", "Spin–orbit coupling, which is left out, splits a partly filled f shell, and may change this gap markedly.", "The remaining notes are on the crystal's structure and ground state.", "A partly filled 5f shell has several states in r²SCAN, and a calculation can end in one that is up to 0.1 eV per atom above the lowest, with another gap and another ranking of the magnetic orders.", "r²SCAN puts the filled 5f levels of plutonium too high and the empty ones too low, so the real gap may be much wider than r²SCAN's, as it was by 1.5 to 2 eV in our tests of three dioxides.", "r²SCAN+rVV10 can choose the wrong magnetic order, or give one to a crystal that really has none."], "caution": "The crystal's structure or ground state is in some doubt; see the notes after the results.", "values": {"band_gap_eV": 2.91, "gap_type": "direct", "least_direct_gap_eV": 2.91, "band_gap_with_spin_orbit_eV": null}, "structure": {"cell": {"a": 6.493, "b": 8.485, "c": 6.792, "beta": 92.92}, "sites": [["Na", "2i", 0, 0.2434, 0], ["In", "1g", 0.5, 0, 0.5], ["Pu", "1h", 0.5, 0.5, 0.5], ["Br", "2m", 0.2642, 0, 0.1753], ["Br", "2n", 0.2434, 0.5, 0.1553], ["Br", "4o", 0.2646, 0.2354, 0.6496]], "relaxed_in": "r²SCAN+rVV10", "starting_structure": "a calculated one from the Alexandria database"}, "ground_state": {"method": "r²SCAN+rVV10", "program": "dft", "energy_above_hull_meV_per_atom": 48, "band_gap_eV": 1.07, "band_gap_with_spin_orbit_eV": 0.87, "magnetic_order": "antiferromagnetic", "kind_of_order_is_decided_in_this_method": false}, "notes_on_the_results": {"notes": ["HSE06 with spin–orbit coupling isn't set up here for magnets. The change that the coupling makes in r²SCAN+rVV10 would leave a gap of 2.71 eV, but what it does to this partly filled shell there needn't hold in HSE06.", "The remaining notes are on the crystal's structure and ground state.", "The ground state's moments on plutonium are the spins alone, without the orbital moments that spin–orbit coupling brings. The real moments on plutonium, and their order, may be quite different, or they may vanish.", "The magnetic order is undecided, since the lowest states are too close to rank with confidence."]}, "run_times": {"this_property": ["HSE06 single point with band energies, 2 runs (24 atoms, 12 k-points, bands at 8 k-points, spin-polarised): 12 min each on 32 vCPUs (Intel Xeon).", "PBEsol+U single point, 2 runs (24 atoms, 4 k-points, spin-polarised): 25 to 55 s each on 4 vCPUs (Intel Xeon).", "PBEsol+U search for the lowest filling of the orbitals (24 atoms, 4 k-points, spin-polarised, light settings): 3.6 min on 4 vCPUs (Intel Xeon).", "Together these used 14 vCPU-hours."]}}